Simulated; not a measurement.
{"formula": "Ca4InSnN2", "space_group": "Amm2", "property": "Mössbauer parameters", "of": {"nucleus": "119Sn"}, "method": {"name": "r²SCAN", "program": "dft", "known_error": "In our tests its isomer shifts missed 27 measured ones by 0.12 mm/s on average, and its splittings were typically a quarter off, and too large for tin(II)."}, "notes": ["The parameters are for atoms at rest. Velocities are for the γ ray of 23.87 keV. The splitting has the sign of eQVzz, for the excited level's tabulated quadrupole moment Q of −132 mb (Stone, IAEA, INDC(NDS)-0833, 2021).", "The isomer shift is against CaSnO₃ or SnO₂, from the density at the nucleus by a straight line that is fitted to the measured shifts of 27 sites. How well it ranks similar crystals hasn't been tested.", "Spin–orbit coupling is left out, which can move the gradients at and beside In and Sn. In our tests it moved some heavy elements' by next to nothing, and Bi's in Bi₂Se₃ by over half."], "values": {"sites": {"Sn": {"isomer_shift_mm_per_s": 2.19, "quadrupole_splitting_mm_per_s": -1.44, "Vzz_1e21_V_per_m2": 17.3, "asymmetry": 0.12, "Vzz_axis": "along b"}}}, "structure": {"cell": {"a": 4.929, "b": 3.512, "c": 20.083}, "sites": [["Ca", "2a", 0, 0, 0], ["Ca", "2a", 0, 0, 0.161], ["Ca", "2b", 0.5, 0, 0.4016], ["Ca", "2b", 0.5, 0, 0.5625], ["In", "2a", 0, 0, 0.8234], ["Sn", "2b", 0.5, 0, 0.7413], ["N", "2a", 0, 0, 0.5822], ["N", "2b", 0.5, 0, 0.98]], "relaxed_in": "r²SCAN", "starting_structure": "a calculated one from the Open Quantum Materials Database"}, "ground_state": {"method": "r²SCAN", "program": "dft", "energy_above_hull_meV_per_atom": 11, "magnetic_order": "none"}, "notes_on_the_results": {"notes": ["By Löwdin's projections, Sn's valence shell holds 1.44 s and 2.87 p electrons, of which the p orbital along the axis of Vzz holds 0.83 electrons, and the two across it 1.02 each on average. These counts move charge from anions to cations, so they compare only between sites with like neighbours, and to about 0.03 electron. In our tests an imbalance of under 0.2 electron followed the gradient poorly. In a few test crystals an s electron was worth about +3.6 mm/s of shift, and a p electron −0.4."]}, "run_times": {"this_property": ["r²SCAN single point with electric field gradients, 2 runs (8 atoms): 18 s (1,188 k-points) and 30 s (2,340 k-points) on 16 vCPUs (AMD EPYC).", "r²SCAN single point (8 atoms, 560 k-points): 52 s on 4 vCPUs (AMD EPYC).", "Together these used 16 vCPU-minutes."]}}